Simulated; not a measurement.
{"formula": "V13Mo3", "space_group": "Amm2", "property": "Bader charges", "method": {"name": "r²SCAN, with Bader's analysis of the density", "program": "our DFT code", "known_error": "In our tests on over 100 crystals, our DFT code's and VASP's mean charges of an element differed by 0.01 e in the median, and by about 0.3 e at most, in perchlorates, where our DFT code's match a calculation with all the electrons."}, "notes": ["Sites are numbered by element in the order of the structure's list, and are given only where an element's atoms differ by 0.05 e or more.", "A Bader charge is not an oxidation state: in a salt it's usually smaller, and in an alloy it also counts how the atoms share the space.", "Our own script averages the atoms' charges, and gives any maximum of the density on a bond between two like atoms of a non-metal or metalloid to those atoms.", "Electrons between the atoms, as in an electride, count as an atom's unless the density has a maximum there."], "values": {"mean_charges_e": {"V": 0.2, "Mo": -0.85}, "charges_of_unlike_sites_e": {"V1": 0.24, "V2": 0.15, "V3": 0.17, "V4": 0.1, "V5": 0.2, "V6": 0.28, "V7": 0.21}, "mean_basin_volumes_Å3": {"V": 12.6, "Mo": 18.2}}, "structure": {"cell": {"a": 6.033, "b": 8.268, "c": 8.766}, "sites": [["V", "2a", 0, 0, 0], ["V", "2a", 0, 0, 0.4896], ["V", "2b", 0.5, 0, 0.4907], ["V", "4c", 0.2487, 0, 0.2489], ["V", "4d", 0, 0.2518, 0.2455], ["V", "4e", 0.5, 0.2479, 0.7463], ["V", "8f", 0.2493, 0.2486, 0.9955], ["Mo", "2b", 0.5, 0, 0.0012], ["Mo", "4c", 0.2492, 0, 0.7428]], "relaxed_in": "r²SCAN", "starting_structure": "a calculated one from the Alexandria database"}, "ground_state": {"method": "r²SCAN", "program": "our DFT code", "energy_above_hull_meV_per_atom": 19, "magnetic_order": "none"}, "notes_on_the_results": {"notes": ["The remaining notes are on the crystal's structure and ground state.", "Another structure of this formula, one built by analogy with a form of V₁₃Ga₃, in space group Amm2 too but with its atoms arranged differently, lies 10 meV per atom below the crystal."]}, "run_times": {"this_property": ["Our DFT code, r²SCAN single point with Bader charges (16 atoms, 384 k-points): 35 s on 16 vCPUs (AMD EPYC)."]}}